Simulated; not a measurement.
{"formula": "Co5Si", "space_group": "Cmmm", "property": "optical response and colour of a metal", "method": {"name": "r²SCAN", "program": "dft", "known_error": "In our tests on 21 metals, its reflectance near 633 nm missed the measured one by 4 percentage points in the median, but by 19 to 28 in copper, TiN and AuAl₂, and in an earlier test by 38 in VN."}, "notes": ["The spectrum is that of independent particles, without local fields or spin–orbit coupling. The free electrons' damping isn't calculated, but taken as 0.1 eV. The transitions between bands are smeared by 0.1 eV, and their lifetimes, which would smooth peaks and dips, are left out.", "A reflectance is a flat surface's at normal incidence, and the colour is that of its mirror reflection in daylight. They and ε are means over polarisations. The film is free-standing and has that mean ε, and the sunlight is AM1.5G. The sphere is far smaller than the wavelength, and a value for a range is a mean over photon energy. The dip is the lowest clear local minimum from 390 to 750 nm, and its place is only rough.", "These are the figures of the magnetic order that is given, and can change much with that order. The plasma energy and colour can be far off if the moments are false.", "The lowest plasmon is taken as the first energy at which ε₁ rises through zero with an ε₂ under 2, or under 5 if that zero is sharp. The strongest peak of energy loss can lie far higher. Over 8 eV ε₁ often grazes zero, so the plasmon can be many eV wide, and another zero could have counted. Its energy hasn't been tested against measurement.", "The remaining notes are on the crystal's structure and ground state.", "r²SCAN puts the magnetic metals Cr, Fe and Co too low in energy beside many of their compounds, so one that has been made can seem unstable, most of all where that element is among its competing phases.", "r²SCAN can give a metal moments that are too large, or that the real one lacks, and can choose the wrong order."], "caution": "The crystal's structure or ground state is in some doubt; see the notes after the results.", "values": {"unscreened_plasma_energy_of_free_electrons_eV": 5.76, "least_unscreened_plasma_energy_over_polarisations_eV": 4.85, "polarisation_of_plasmon_and_onset": "along c", "lowest_plasmon_eV": 18.16, "interband_onset_eV": null, "reflectance_percent": {"450 nm": 50, "550 nm": 51, "633 nm": 57, "650 nm": 57}, "permittivity_at_633_nm": {"ε1": -4.4, "ε2": 18}, "dip_in_reflectance": {"wavelength_nm": 480, "reflectance_percent": 49}, "interband_ε2": {"0.5 eV": 82, "0.75 eV": 44, "1 eV": 29, "1.25 eV": 24, "1.5 eV": 18, "2 eV": 17, "3 eV": 15, "5 eV": 6.0}, "plasmonic_quality_−ε1/ε2_at_633_nm": 0.25, "colour_CIELAB": {"L*": 77, "a*": 3, "b*": 2, "C*": 4}, "sunlight_absorbed_by_an_opaque_piece_percent": 36, "daylight_through_a_10_nm_film_percent": 28, "width_of_hyperbolic_range_eV": 0.0, "absorption_of_a_small_sphere_in_water_um2_per_um3": {"400 to 700 nm": 16, "700 to 1350 nm": 5.4}, "mean_interband_ε2_from_800_to_2500_nm": 35}, "structure": {"cell": {"a": 2.793, "b": 11.865, "c": 3.928}, "sites": [["Co", "2a", 0, 0, 0], ["Co", "4i", 0, 0.3311, 0], ["Co", "4j", 0, 0.1619, 0.5], ["Si", "2c", 0.5, 0, 0.5]], "relaxed_in": "r²SCAN", "starting_structure": "a calculated one from the Alexandria database"}, "ground_state": {"method": "r²SCAN", "program": "dft", "energy_above_hull_meV_per_atom": 23, "magnetic_order": "ferromagnetic"}, "notes_on_the_results": {"notes": ["The free electrons' plasma energy is 5.76 eV (6.0 along a, 4.9 along b and 6.3 along c). The plasmon is given for light polarised along c, where the crystal conducts best. That polarisation's ε₁ first rises through zero at 2.71 eV, but with an ε₂ of 14 that is too damped to count as a plasmon. The lowest zero that is sharp, or has little loss, is the plasmon at 18.16 eV.", "Up to 8 eV, the mean ε₂ of the transitions between bands has a local peak of 8.2 at 6.8 eV. For light polarised along c, the ε₂ of the transitions between bands is already over 1 at 0.3 eV, the lowest energy that is looked at, so no onset is given. A clear window, in which it stays under 1 just above the plasmon, is looked for only where the plasmon lies under 5 eV.", "At 633 nm, depending on the polarisation, it reflects 56% along a, 56% along b and 59% along c, a contrast of 3 points.", "The absorption of a small sphere of it in water has no strong, clear peak between 0.5 and 5 eV, but rises to 75 μm² per μm³ by 5 eV. The sphere's plasmon needs ε₁ near −3.5 and a small ε₂.", "From 2.48 eV to 3.10 eV, ε₁ is negative for one polarisation and positive for another, and that is the widest of several such stretches. But to count as hyperbolic it has to be larger in size than ε₂ in both, and no such range is 0.05 eV wide. Within that stretch it comes nearest at 2.55 eV, where ε is 0.97 + 15i along a, −1.1 + 16i along b and −0.76 + 14i along c.", "The remaining notes are on the crystal's structure and ground state.", "The crystal's relaxation moved far from the starting structure.", "The crystal's relaxation began in space group Amm2 with 6 atoms in the primitive cell, and ended within 0.03 Å of the higher symmetry of space group Cmmm."]}, "run_times": {"this_property": ["r²SCAN single point with independent-particle optics (6 atoms, 1,512 k-points, 756-point k-mesh for the optics, 99 bands, k·p interpolation between the k-points, spin-polarised): 58 s on 16 vCPUs (AMD EPYC)."]}}